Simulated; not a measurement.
{"formula": "PrGdV2O8", "space_group": "I-4m2", "property": "relaxed structure and formation energy", "method": {"name": "r²SCAN", "program": "our DFT code", "known_error": "On compounds of trivalent lanthanides with 4f in the core in our tests, it missed measured volumes by 1.5% and five formation enthalpies by 0.1 eV per atom on average. Its competing phases and elements may have used any of our builds. Put on one zero, their energies agreed within 0.13 meV per atom in nine of ten, but about one magnetic run in fifty ended in another state."}, "notes": ["A learned potential took the relaxation's first steps, and DFT finished it. No distortion of lower symmetry was looked for, except any that an order of spins or orbitals brings, so the crystal may be unstable against one.", "The hull is built from a list of measured and predicted phases of these elements, in the same method. Most of those were relaxed by a learned potential and then loosely by DFT, which in a few left the potential's cell as it was.", "A label such as V1 counts that element's sites, in the structure's order.", "Our list of phases has no other structure of this formula, so none was compared.", "Pr is calculated as trivalent, with its 4f electrons held in the core, so their moment and levels are left out. Its PAW file is pslibrary's, regenerated with an added f projector that was set by agreement with VASP.", "Holding 4f in the core leaves false steps in formation energy from one lanthanide to the next. In our tests against measurement, and relative to La₂O₃, the sesquioxides in plain r²SCAN are bound too weakly by 0.4 eV for each Pr, 0.25 for Nd and 0.1 for Sm, and too strongly by up to 0.1 for Tb to Er and 0.2 for Tm. Gd's and Lu's, with 4f in the valence, are 0.15 and 0.2 too weak on that scale. The steps are smaller in alloys. The energy above the hull mostly cancels these steps. A frozen 4f shell overstates the lanthanides' contraction. In our r²SCAN tests against measured cells, insulators' volumes were typically 2% too large with Pr or Nd and 1 to 2% too small with Dy to Tm, against 0.5% too large with Y, La or Lu. Pr's filled 4f level can really lie above the anions' bands, and narrow the gap greatly. Pr₂O₃'s measured optical gap is 3.9 eV (quoted by Boust et al., arXiv:2110.00400), while in our test HSE06 gave 5.3 with Pr's 4f shell frozen.", "The gap in r²SCAN is usually too narrow, unless a real 4f level lies inside it.", "r²SCAN can choose the wrong magnetic order, or give one to a crystal that really has none."], "caution": "Some of these results are doubtful; see the notes after them.", "values": {"formation_energy_eV_per_atom": -3.237, "energy_above_hull_meV_per_atom": 6, "band_gap_eV": 3.35, "gap_is_direct": true, "least_direct_gap_eV": 3.35, "density_g_per_cm3": 5.11, "volume_Å3_per_atom": 14.3, "magnetic_order_without_the_4f_moments_of_Pr": "ferromagnetic", "kind_of_order_is_decided_in_this_method": false, "net_moment_without_the_4f_moments_of_Pr_μB_per_formula_unit": 7.0, "dimensions_of_bonding": 3, "is_polar": false, "nearest_neighbours_Å": {"V–O": 1.71, "Gd–O": 2.38, "Pr–O": 2.41}, "neighbours": {"Pr": "8 O (4 at 2.41 and 4 at 2.52 Å)", "Gd": "8 O (4 at 2.38 and 4 at 2.47 Å) [distorted GdO₈ triangular dodecahedron]", "V1": "4 O at 1.71 Å [VO₄ tetrahedron, angles 103 to 113°]", "V2": "4 O at 1.71 Å [VO₄ tetrahedron, angles 99 to 115°]", "O1": "1 V at 1.71 Å, 1 Gd at 2.38 Å and 1 Pr at 2.52 Å", "O2": "1 V at 1.71 Å, 1 Pr at 2.41 Å and 1 Gd at 2.47 Å"}, "shortest_distances_of_other_pairs_Å": {"Pr–V": 3.2, "Gd–V": 3.2, "Pr–Gd": 3.99, "V–V": 3.99}, "lowest_mixture_of_other_formulas": [{"formula": "GdVO4", "space_group": "I4_1/amd", "share_of_atoms": 0.5, "formation_energy_eV_per_atom": -3.251, "structure_is_by_analogy": true}, {"formula": "PrVO4", "space_group": "I4_1/amd", "share_of_atoms": 0.5, "formation_energy_eV_per_atom": -3.234, "structure_is_by_analogy": true}], "energy_above_that_mixture_meV_per_atom": 6}, "structure": {"cell": {"a": 7.319, "c": 6.407}, "sites": [["Pr", "2a", 0, 0, 0], ["Gd", "2c", 0, 0.5, 0.25], ["V", "2b", 0, 0, 0.5], ["V", "2d", 0, 0.5, 0.75], ["O", "8i", 0.1829, 0, 0.6666], ["O", "8i", 0.3225, 0, 0.0772]], "relaxed_in": "r²SCAN", "before_relaxation": {"source": "a guess, made by putting other elements into another crystal's structure, and relaxing or resizing it with learned potentials", "space_group": "I-4m2", "cell": {"a": 7.383, "c": 6.484}, "sites": [["Pr", "2a", 0, 0, 0], ["Gd", "2c", 0, 0.5, 0.25], ["V", "2b", 0, 0, 0.5], ["V", "2d", 0, 0.5, 0.75], ["O", "8i", 0.1836, 0, 0.6695], ["O", "8i", 0.3212, 0, 0.0752]]}}, "notes_on_the_results": {"notes": ["Through its 8 O, Pr shares edges with 4 Gd and 2 V, and corners with 4 V. Through its 8 O, Gd shares edges with 4 Pr and 2 V, and corners with 4 V. Through its 4 O, V1 shares edges with 2 Pr, and corners with 4 Gd. Through its 4 O, V2 shares edges with 2 Gd, and corners with 4 Pr.", "The formation energy is relative to double hcp Pr, ferromagnetic hcp Gd, bcc V and O₂ molecules.", "The relaxed crystal is itself among the listed phases, one built by analogy with a form of GdYV₂O₈.", "The magnetic order is undecided, since the lowest states are too close to rank with confidence.", "The band gap is direct, at Γ. Both edges of the gap belong to the majority spin."]}, "run_times": {"relaxation_and_ground_state": ["The learned potential PET-OMat, first guess at the structure, which DFT may not use (12 atoms): 9 s on 4 vCPUs (AMD EPYC).", "Our DFT code, r²SCAN single point, 8 runs (spin-polarised): from 14 s (12 atoms, 32 k-points, light settings) to 45 s (48 atoms, 2×2×2 k-mesh, light settings) on 4 vCPUs (Intel Xeon), summing to 4.0 min.", "Our DFT code, r²SCAN single point, 2 runs (spin-polarised): 41 s (24 atoms, 128 k-points) and 1.9 min (48 atoms, 4×4×4 k-mesh) on 16 vCPUs (Intel Xeon).", "Our DFT code, r²SCAN relaxation (12 atoms, 4×4×4 k-mesh, spin-polarised, 6 steps): 33 s on 4 vCPUs (Intel Xeon).", "Our DFT code, r²SCAN single point with band energies (12 atoms, 256 k-points, bands at 60 k-points, spin-polarised): 27 s on 16 vCPUs (Intel Xeon).", "Our DFT code, r²SCAN single point with band energies (12 atoms, 256 k-points, bands at 4 k-points, spin-polarised): 47 s on 4 vCPUs (Intel Xeon).", "Together these used 71 vCPU-minutes."]}}